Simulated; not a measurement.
{"formula": "Cs6K3AlSb4", "space_group": "P6_3/mmc", "property": "phonon spectrum", "method": {"name": "harmonic phonons by finite displacements in r²SCAN+rVV10", "program": "The DFT code for the forces and phonopy 4.13 for the interpolation, with our own scripts for the force constants and sums", "known_error": "In our tests of r²SCAN on insulators without moments, the highest optical frequency at Γ, without any longitudinal shift, was typically 1.3% from the measured one (91 crystals) and the entropy at 298 K 1.2% (62), with nine in ten within about 6 and 4%, but one soft polar mode was 30% too low."}, "notes": ["The force constants are from frozen waves at 4 distinct wavevectors, on a superlattice that is at least 21 Å across.", "The LO–TO splitting is from Born charges and ε∞ found by perturbation theory with r²SCAN.", "The optical frequencies at Γ are without the shift of the longitudinal modes.", "The sums over the modes are given whether or not the crystal survives to each temperature, and leave out anharmonicity and thermal expansion.", "An instability between the calculated wavevectors could be missed, as could a weak one to a uniform strain.", "The Debye temperature is that of a Debye spectrum with the same mean frequency, and can lie far from the usual one, which rests on the sound waves.", "The dispersion's lines are in the reciprocal axes of the conventional cell, and run from Γ up to the wave that doubles the primitive cell. A point with * is interpolated, which is least sure for the lowest branches, and can make a real mode imaginary. At ζ = 0 the longitudinal modes have their shift for that direction.", "The values leave out spin–orbit coupling.", "The remaining notes are on the crystal's structure and ground state.", "Without spin–orbit coupling, a narrow gap in r²SCAN+rVV10 of a compound of Sb, Te, Hg or Tl can be too wide as well as too narrow."], "values": {"has_imaginary_modes": false, "highest_frequency_cm-1": 305, "optical_frequencies_at_gamma_cm-1": [30, 31, 31, 32, 36, 36, 38, 38, 40, 40, 42, 44, 44, 44, 44, 45, 45, 46, 46, 50, 50, 51, 51, 51, 51, 52, 52, 52, 52, 53, 54, 55, 55, 57, 57, 59, 61, 63, 63, 63, 63, 64, 64, 67, 67, 69, 69, 71, 72, 72, 78, 78, 85, 88, 88, 106, 107, 109, 109, 109, 109, 112, 112, 112, 112, 114, 114, 115, 115, 120, 122, 130, 131, 134, 134, 182, 182, 297, 297, 302, 302], "highest_longitudinal_frequency_at_gamma_cm-1": 305, "frequencies_at_zone_boundary_cm-1": {"A": [20, 20, 20, 20, 31, 31, 36, 36, 40, 40, 40, 40, 42, 42, 42, 42, 44, 44, 45, 45, 45, 45, 48, 48, 49, 49, 49, 49, 53, 53, 53, 53, 53, 53, 57, 57, 57, 57, 60, 60, 63, 63, 63, 63, 66, 66, 70, 70, 70, 70, 72, 72, 81, 81, 84, 84, 84, 84, 106, 106, 110, 110, 110, 110, 111, 111, 111, 111, 114, 114, 114, 114, 125, 125, 131, 131, 134, 134, 183, 183, 299, 299, 299, 299], "M": [22, 25, 25, 25, 33, 34, 34, 36, 39, 41, 41, 41, 41, 41, 42, 43, 43, 44, 44, 44, 45, 45, 46, 48, 48, 50, 50, 51, 52, 53, 55, 55, 56, 57, 57, 58, 59, 60, 61, 62, 63, 63, 64, 64, 65, 65, 66, 68, 68, 70, 70, 75, 77, 78, 81, 81, 83, 90, 92, 97, 101, 108, 109, 109, 110, 110, 112, 112, 116, 117, 120, 121, 122, 123, 132, 133, 134, 139, 181, 181, 296, 299, 303, 305], "L": [27, 27, 30, 30, 32, 32, 36, 36, 38, 38, 39, 39, 41, 41, 43, 43, 44, 44, 44, 44, 44, 44, 47, 47, 49, 49, 50, 50, 51, 51, 55, 55, 57, 57, 57, 57, 60, 60, 61, 61, 63, 63, 65, 65, 66, 66, 67, 67, 71, 71, 72, 72, 76, 76, 81, 81, 85, 85, 95, 95, 104, 104, 109, 109, 111, 111, 112, 112, 116, 116, 122, 122, 124, 124, 133, 133, 135, 135, 181, 181, 298, 298, 302, 302]}, "dispersion_cm-1": {"(ζ, 0, 0)": {"ζ = 0": [0, 0, 0, 30, 31, 31, 32, 36, 36, 38, 38, 40, 40, 42, 44, 44, 44, 44, 45, 45, 46, 46, 50, 50, 51, 51, 51, 51, 52, 52, 52, 52, 53, 54, 55, 57, 57, 59, 61, 62, 63, 63, 63, 63, 64, 64, 67, 67, 69, 69, 71, 72, 72, 78, 78, 85, 88, 91, 106, 107, 109, 109, 109, 111, 112, 112, 112, 112, 114, 114, 115, 120, 123, 123, 130, 131, 134, 134, 182, 182, 297, 302, 302, 305], "ζ = 1/4*": [12, 14, 23, 31, 32, 32, 33, 34, 35, 38, 39, 39, 41, 41, 42, 43, 44, 44, 45, 45, 46, 48, 49, 50, 50, 50, 51, 52, 53, 53, 53, 53, 55, 55, 57, 58, 58, 59, 60, 61, 62, 64, 64, 64, 65, 66, 66, 66, 67, 70, 71, 73, 74, 79, 79, 86, 87, 88, 98, 101, 105, 109, 109, 110, 111, 111, 112, 112, 115, 119, 119, 120, 120, 123, 131, 133, 133, 137, 182, 182, 296, 301, 303, 304], "ζ = 1/2": [22, 25, 25, 25, 33, 34, 34, 36, 39, 41, 41, 41, 41, 41, 42, 43, 43, 44, 44, 44, 45, 45, 46, 48, 48, 50, 50, 51, 52, 53, 55, 55, 56, 57, 57, 58, 59, 60, 61, 62, 63, 63, 64, 64, 65, 65, 66, 68, 68, 70, 70, 75, 77, 78, 81, 81, 83, 90, 92, 97, 101, 108, 109, 109, 110, 110, 112, 112, 116, 117, 120, 121, 122, 123, 132, 133, 134, 139, 181, 181, 296, 299, 303, 305]}, "(ζ, ζ, 0)": {"ζ = 0": [0, 0, 0, 30, 31, 31, 32, 36, 36, 38, 38, 40, 40, 42, 44, 44, 44, 44, 45, 45, 46, 46, 50, 50, 51, 51, 51, 51, 52, 52, 52, 52, 53, 54, 55, 57, 57, 59, 61, 62, 63, 63, 63, 63, 64, 64, 67, 67, 69, 69, 71, 72, 72, 78, 78, 85, 88, 91, 106, 107, 109, 109, 109, 111, 112, 112, 112, 112, 114, 114, 115, 120, 123, 123, 130, 131, 134, 134, 182, 182, 297, 302, 302, 305], "ζ = 1/3*": [24, 28, 28, 29, 32, 32, 33, 36, 36, 40, 41, 41, 41, 41, 42, 44, 44, 45, 46, 46, 47, 47, 47, 47, 50, 50, 50, 50, 52, 52, 52, 54, 55, 57, 58, 58, 59, 59, 60, 60, 61, 61, 63, 65, 65, 65, 65, 68, 69, 74, 74, 76, 76, 77, 79, 84, 84, 86, 98, 98, 100, 100, 107, 107, 109, 109, 112, 112, 119, 119, 120, 122, 122, 123, 133, 133, 135, 139, 181, 181, 299, 301, 302, 302], "ζ = 1/2": [22, 25, 25, 25, 33, 34, 34, 36, 39, 41, 41, 41, 41, 41, 42, 43, 43, 44, 44, 44, 45, 45, 46, 48, 48, 50, 50, 51, 52, 53, 55, 55, 56, 57, 57, 58, 59, 60, 61, 62, 63, 63, 64, 64, 65, 65, 66, 68, 68, 70, 70, 75, 77, 78, 81, 81, 83, 90, 92, 97, 101, 108, 109, 109, 110, 110, 112, 112, 116, 117, 120, 121, 122, 123, 132, 133, 134, 139, 181, 181, 296, 299, 303, 305]}, "(0, 0, ζ)": {"ζ = 0": [0, 0, 0, 30, 31, 31, 32, 36, 36, 38, 38, 40, 40, 42, 44, 44, 44, 44, 45, 45, 46, 46, 50, 50, 51, 51, 51, 51, 52, 52, 52, 53, 54, 54, 55, 55, 57, 57, 59, 61, 63, 63, 63, 63, 64, 64, 67, 69, 69, 71, 72, 72, 78, 78, 85, 85, 88, 88, 106, 107, 109, 109, 109, 109, 112, 112, 112, 112, 114, 114, 115, 115, 120, 130, 130, 131, 134, 134, 182, 183, 297, 297, 302, 302], "ζ = 1/4*": [10, 10, 19, 28, 28, 31, 31, 38, 38, 39, 39, 41, 41, 43, 43, 43, 44, 44, 45, 46, 46, 46, 49, 49, 50, 50, 51, 51, 52, 52, 52, 53, 53, 54, 56, 56, 57, 58, 58, 61, 62, 62, 63, 64, 64, 64, 70, 70, 70, 72, 72, 72, 80, 80, 82, 84, 87, 87, 106, 107, 109, 109, 110, 110, 111, 111, 112, 112, 114, 114, 115, 115, 121, 128, 130, 131, 133, 134, 182, 183, 297, 297, 301, 301], "ζ = 1/2": [20, 20, 20, 20, 31, 31, 36, 36, 40, 40, 40, 40, 42, 42, 42, 42, 44, 44, 45, 45, 45, 45, 48, 48, 49, 49, 49, 49, 53, 53, 53, 53, 53, 53, 57, 57, 57, 57, 60, 60, 63, 63, 63, 63, 66, 66, 70, 70, 70, 70, 72, 72, 81, 81, 84, 84, 84, 84, 106, 106, 110, 110, 110, 110, 111, 111, 111, 111, 114, 114, 114, 114, 125, 125, 131, 131, 134, 134, 183, 183, 299, 299, 299, 299]}}, "density_of_states": {"bin_width_cm-1": 20, "percent_of_modes": [1, 13, 32, 18, 6, 14, 8, 0, 0, 2, 0, 0, 0, 0, 2, 3]}, "mean_frequency_cm-1": 83, "mean_frequency_by_element_cm-1": {"Cs": 50, "K": 104, "Al": 242, "Sb": 77}, "debye_temperature_of_the_mean_frequency_K": 159, "widest_gap_cm-1": 113, "branch_groups": [{"branches": 78, "range_cm-1": [0, 139], "kinetic_energy_percent": {"Cs": 46, "Sb": 30, "K": 23}}, {"branches": 2, "range_cm-1": [181, 183], "kinetic_energy_percent": {"Al": 97}}, {"branches": 4, "range_cm-1": [296, 305], "kinetic_energy_percent": {"Al": 89, "Sb": 11}}], "zero_point_energy_meV_per_atom": 15.4, "vibrational_free_energy_meV_per_atom": {"50 K": 13, "100 K": 2, "200 K": -35, "298 K": -84, "600 K": -278, "1000 K": -596}, "vibrational_entropy_J_per_K_mol_atoms": {"50 K": 13.4, "100 K": 26.9, "200 K": 42.9, "298 K": 52.5, "600 K": 69.8, "1000 K": 82.5}, "isochoric_heat_capacity_J_per_K_mol_atoms": {"50 K": 16.7, "100 K": 21.7, "200 K": 23.9, "298 K": 24.5, "600 K": 24.8, "1000 K": 24.9}, "isochoric_specific_heat_at_298_K_J_per_g_K": 0.24, "mean_on_site_force_constant_N_per_m": {"Cs": 22, "K": 26, "Al": 102, "Sb": 55}, "rms_displacement_along_one_axis_at_298_K_Å": {"Cs": 0.175, "K": 0.17, "Al": 0.13, "Sb": 0.144}, "rms_displacement_along_one_axis_at_0_K_Å": {"Cs": 0.053, "K": 0.068, "Al": 0.058, "Sb": 0.047}, "rms_displacement_by_axis_at_298_K_Å": {"Cs": {"c": 0.18, "perpendicular to c": 0.172}, "K": {"c": 0.165, "perpendicular to c": 0.172}, "Al": {"c": 0.128, "perpendicular to c": 0.13}, "Sb": {"c": 0.158, "perpendicular to c": 0.136}}}, "structure": {"cell": {"a": 10.948, "c": 11.463}, "sites": [["Cs", "12k", 0.2094, 0.4188, 0.5426], ["K", "6h", 0.1193, 0.2386, 0.25], ["Al", "2c", "1/3", "2/3", 0.25], ["Sb", "2a", 0, 0, 0], ["Sb", "6h", 0.4731, 0.9462, 0.25]], "relaxed_in": "r²SCAN+rVV10", "starting_structure": "a measured one from the Crystallography Open Database"}, "ground_state": {"method": "r²SCAN+rVV10", "program": "dft", "energy_above_hull_meV_per_atom": 0, "magnetic_order": "none"}, "notes_on_the_results": {"notes": ["The zone's boundary is listed only where a wave doubles the cell. The softest mode there has 63% of its kinetic energy on Cs and 29% on Sb, and moves the atoms mostly perpendicular to c. Cs moves furthest."]}, "run_times": {"this_property": ["r²SCAN+rVV10 single point, 45 runs: from 17 s (28 atoms, 48 k-points) to 2.7 min (56 atoms, 24 k-points) on 16 vCPUs, summing to 73 min.", "r²SCAN DFPT permittivity and Born charges with their ground state (28 atoms, 3×3×3 k-mesh, further k-points of its own for the field's response): 95 s on 16 vCPUs (AMD EPYC).", "phonopy, phonon spectrum and thermal properties from given force constants (28 atoms): 3 s on 4 vCPUs (AMD EPYC).", "phonopy, phonon density of states from given force constants (28 atoms): 2 s on 4 vCPUs (AMD EPYC).", "phonopy, phonon dispersion from given force constants (28 atoms): 2 s on 4 vCPUs (AMD EPYC).", "Together these used 20 vCPU-hours."]}}